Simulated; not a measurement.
{"formula": "VFe2Ru", "space_group": "F-43m", "property": "magnetic moments under pressure", "method": {"name": "r²SCAN, from cells of slightly less and more volume with the shape and atoms relaxed, at 0 K", "program": "dft", "known_error": "In our tests of r²SCAN on three strongly magnetic metals, the net moment's fall with pressure was within 12% of the measured one in two of them, but three times too small in YFe₂, and in 29 crystals whose d ln m/d ln V was 1 or more, another meta-GGA found no magnetic order in half, and typically differed by a factor of two in the rest."}, "notes": ["The remaining notes are on the crystal's structure and ground state.", "r²SCAN puts the magnetic metals Cr, Fe and Co too low in energy beside many of their compounds, so one that has been made can seem unstable, most of all where that element is among its competing phases.", "r²SCAN can give a metal moments that are too large, or that the real one lacks, and can choose the wrong order."], "caution": "The crystal's structure or ground state is in some doubt; see the notes after the results.", "values": {"log_moment_slope_with_log_volume": 1.53, "hydrostatic_bulk_modulus_GPa": 196}, "structure": {"cell": {"a": 5.872}, "sites": [["V", "4a", 0, 0, 0], ["Fe", "4b", 0.5, 0.5, 0.5], ["Fe", "4c", 0.25, 0.25, 0.25], ["Ru", "4d", 0.75, 0.75, 0.75]], "relaxed_in": "r²SCAN", "starting_structure": "a calculated one from the Open Quantum Materials Database"}, "ground_state": {"method": "r²SCAN", "program": "dft", "energy_above_hull_meV_per_atom": 36, "magnetic_order": "ferrimagnetic"}, "notes_on_the_results": {"notes": ["With 2% less and more volume (steps of 0.02 in ln V), and the shape and atoms relaxed, in the same magnetic order, the pressure changes by +4.14 and −3.69 GPa, which is a bulk modulus of 196 GPa.", "The integral of the spin density's size, which is 1.93 μB per atom, changes by −3.01% when squeezed and by +3.13% when stretched, so d ln m/d ln V is 1.53. The net moment changes by −0.011 and +0.015 μB per formula unit.", "The remaining notes are on the crystal's structure and ground state.", "The ground state leaves out spin–orbit coupling, which is strong on Ru, and can change or remove the moments, and with them the order and any gap."]}, "run_times": {"this_property": ["r²SCAN relaxation in a fixed cell, 3 runs (4 atoms, 16×16×16 k-mesh, spin-polarised, 1 step): 6 to 9 s each on 16 vCPUs (AMD EPYC), summing to 23 s."]}}